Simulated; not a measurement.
{"formula": "TlH4Cl", "space_group": "C2/m", "property": "refractive index and optical absorption", "method": {"name": "r²SCAN with spin–orbit coupling, by independent particles, with the shift that would give HSE06's gap without the coupling, and without excitons, local fields or phonons", "program": "dft", "known_error": "In our tests it missed 15 measured gaps of compounds of Tl, Pb or Bi by 0.4 eV on average, mostly too low, and eight refractive indices were 4% too high."}, "notes": ["Each transition is smeared by 0.1 eV, which limits how well an onset is placed.", "Local fields would lower the index and the absorption most for light polarised perpendicular to its layers. In our tests on four layered semiconductors, that index less the one within the layers was 0.2 to 0.6 too high, so a large birefringence may be half the real one, and a small one many times too small or of the wrong sign.", "In our tests on five halides of Tl or Pb, HSE06's gap with the coupling was 0.4 to 1.0 eV narrower than the measured one.", "The remaining notes are on the crystal's structure and ground state.", "Without spin–orbit coupling, the gap in r²SCAN+rVV10 of a halide of Tl or Pb is typically about 10% too narrow.", "With spin–orbit coupling a gap in r²SCAN+rVV10 is usually too narrow, so it needn't be nearer the real one than the gap without."], "structure": {"cell": {"a": 11.122, "b": 4.378, "c": 4.421, "beta": 112.39}, "sites": [["Tl", "2a", 0, 0, 0], ["H", "4i", 0.2334, 0, 0.7206], ["H", "4i", 0.2822, 0, 0.8928], ["Cl", "2d", 0, 0.5, 0.5]], "relaxed_in": "r²SCAN+rVV10", "starting_structure": "a calculated one from the Alexandria database"}, "values": {"refractive_index_at_long_wavelengths": 1.85, "electronic_permittivity": 3.43, "refractive_index_at_589_nm": 1.93, "refractive_index_at_589_nm_by_polarisation": {"nearly perpendicular to the bc plane": 1.71, "along b": 2.01, "at 7° from c": 2.05}, "birefringence_at_long_wavelengths": 0.272, "birefringence_at_589_nm": 0.333, "abbe_number": 14, "onset_of_direct_absorption_at_1_per_μm_eV": 3.39, "onset_above_band_gap_eV": 0.01, "onset_of_direct_absorption_at_10_per_μm_eV": 3.63, "direct_absorption_at_589_nm_per_μm": 0, "efficiency_of_an_ideal_solar_cell_0.5_μm_thick_by_direct_absorption_percent": 1.7}, "ground_state": {"method": "r²SCAN+rVV10", "program": "dft", "energy_above_hull_meV_per_atom": 59, "magnetic_order": "none"}, "notes_on_the_results": {"notes": ["Every transition is moved up by 0.47 eV, which without the coupling would make the least direct gap 3.82 eV, as in HSE06. The coupling narrows r²SCAN's least direct gap by 0.43 eV, to 2.92 eV, which the shift makes 3.39 eV. It narrows r²SCAN's band gap by 0.41 eV, and the same change turns the 3.79 eV in HSE06 into 3.38 eV.", "Some polarisation reaches 1 per μm at 3.39 eV, and at 3.58 eV all of them do, a spread of 0.19 eV. The first polarisation lies along c and the last perpendicular to the bc plane, 88° apart.", "Up to 10 eV, the mean ε₂, smoothed by 0.1 eV, has peaks of 4.3 at 6.0 eV, 3.6 at 8.0 eV and 2.5 at 9.2 eV.", "Without the coupling, by the same functional and shift, absorption would reach 1 per μm at 3.82 eV, which is 0.03 eV above its band gap of 3.79 eV; the spread between polarisations would be 0.31 eV; the index at 589 nm would be 1.89; the Abbe number would be 18.3; a film's efficiency would be 0.2%.", "The remaining notes are on the crystal's structure and ground state.", "The crystal's relaxation began in space group P-1 with 6 atoms in the primitive cell, and ended within 0.03 Å of the higher symmetry of space group C2/m."]}, "run_times": {"this_property": ["r²SCAN single point, 2 runs (6 atoms): 5 s (100 k-points) and 11 s (392 k-points) on 4 vCPUs (Intel Xeon).", "r²SCAN single point with band energies, 2 runs (6 atoms, 100 k-points): 6 s (bands at 29 k-points) and 9 s (bands at 148 k-points) on 4 vCPUs (Intel Xeon).", "HSE06 single point with band energies (6 atoms, 60 k-points, bands at 6 k-points): 7 s on 16 vCPUs (Intel Xeon).", "r²SCAN+SOC single point with band energies (6 atoms, 100 k-points, with a search for the band edges over many further k-points): 6 s on 16 vCPUs (Intel Xeon).", "r²SCAN+SOC single point with independent-particle optics (6 atoms, 243 k-points, 15,552-point k-mesh for the optics, 66 bands): 5.2 min on 16 vCPUs (Intel Xeon).", "r²SCAN single point with independent-particle optics (6 atoms, 243 k-points, 15,552-point k-mesh for the optics, 33 bands): 45 s on 16 vCPUs (Intel Xeon).", "r²SCAN single point with independent-particle optics (6 atoms, 200 k-points, 100-point k-mesh for the optics, 33 bands, k·p interpolation between the k-points): 28 s on 4 vCPUs (Intel Xeon).", "Together these used 1.7 vCPU-hours."]}}